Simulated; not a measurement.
{"formula": "Ba3SrCa2Mo2O12", "space_group": "P-4m2", "property": "elastic stiffness", "method": {"name": "r²SCAN, from the stresses under small strains with the atoms relaxed, at 0 K", "program": "dft", "known_error": "In our tests of r²SCAN on semiconductors and insulators without moments, the bulk modulus was typically 6% from the measured one (167 crystals), and the shear modulus 4%, mostly too high (57)."}, "notes": ["The remaining notes are on the crystal's structure and ground state.", "The gap in r²SCAN is typically 20 to 30% too narrow, by our tests."], "caution": "Some of these results are doubtful; see the notes after them.", "values": {"bulk_modulus_GPa": null, "shear_modulus_GPa": null, "young_modulus_GPa": null, "poisson_ratio": null, "elastically_stable": null, "elastic_constants_GPa": null, "density_g_per_cm3": 5.49}, "structure": {"cell": {"a": 5.909, "c": 8.354}, "sites": [["Ba", "1a", 0, 0, 0], ["Ba", "1b", 0.5, 0.5, 0], ["Ba", "1c", 0.5, 0.5, 0.5], ["Sr", "1d", 0, 0, 0.5], ["Ca", "2g", 0, 0.5, 0.2493], ["Mo", "2g", 0, 0.5, 0.7463], ["O", "2g", 0, 0.5, 0.5184], ["O", "2g", 0, 0.5, 0.9771], ["O", "8l", 0.2281, 0.2693, 0.7462]], "relaxed_in": "r²SCAN", "starting_structure": "a calculated one from the Materials Project"}, "ground_state": {"method": "r²SCAN", "program": "dft", "energy_above_hull_meV_per_atom": 18, "magnetic_order": "none"}, "notes_on_the_results": {"notes": ["A strain of about 1% moves atoms by up to 0.43 Å, and that cell ends about 9 meV per atom below the relaxed crystal. So the crystal is unstable, or only a small barrier keeps it from a lower structure, and there are no reliable elastic constants. Atoms of the site O1, counting that element's sites in the structure's order, move furthest, one of them roughly along a, under the strain ε₂ = −1%, ε₅ = +1.5% (x along a and y in the plane of a and b).", "A linear fit to the stresses all the same gives, in GPa, C₁₁ = 194, C₁₂ = 94.1, C₁₃ = 75.1, C₃₃ = 244, C₄₄ = 51.9, C₆₆ = 53.3 (atoms relaxed under strains of about 1%, x along a and y in the plane of a and b). Hill's mean of those gives a bulk modulus of 124 GPa and a shear modulus of 56.4 GPa. These numbers may be far off, and don't count as results.", "That fit includes the lower structure's stress, so its numbers aren't this crystal's."]}, "run_times": {"this_property": ["r²SCAN relaxation in a fixed cell for the elastic constants, 4 runs (20 atoms, 64 k-points): from 28 s (6 steps) to 48 s (9 steps) on 16 vCPUs (AMD EPYC), summing to 2.4 min."]}}